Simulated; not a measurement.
{"formula": "Ca3AgO4", "space_group": "Pm-3m", "property": "phonon spectrum", "method": {"name": "harmonic phonons by finite displacements in r²SCAN", "program": "Our DFT code for the forces and phonopy 4.13 for the interpolation, with our own scripts for the force constants and sums", "known_error": "In our tests of r²SCAN, 11 of 136 crystals with a measured structure had an imaginary mode, and in 7 crystals whose lowest mode was at 20i to 73i cm⁻¹, VASP's lay within 9 cm⁻¹ of it."}, "notes": ["The force constants are from frozen waves at 5 distinct wavevectors, on a superlattice that is at least 13 Å across.", "The electrons are smeared by 0.15 eV, which weakens any anomaly that comes from the Fermi surface.", "The zone's boundary is listed only where a wave doubles the cell.", "In a metal an imaginary mode can depend on the functional: in our test on a compound without moments, one of about 70i cm⁻¹ in r²SCAN was a real 75 in PBEsol.", "The k-points can move a metal's low modes far: in our tests a denser mesh raised one by half in one metal, and made a large imaginary one real in another.", "The dispersion's lines are in the reciprocal axes of the conventional cell, and run from Γ up to the wave that doubles the primitive cell. A point with * is interpolated, which is least sure for the lowest branches, and can make a real mode imaginary.", "A negative frequency is an imaginary one."], "caution": "Some of these results are doubtful; see the notes after them.", "structure": {"cell": {"a": 4.745}, "sites": [["Ag", "1a", 0, 0, 0], ["Ca", "3c", 0, 0.5, 0.5], ["O", "1b", 0.5, 0.5, 0.5], ["O", "3d", 0.5, 0, 0]], "relaxed_in": "r²SCAN", "starting_structure": "a calculated one from the Open Quantum Materials Database"}, "values": {"has_imaginary_modes": true, "most_imaginary_frequency_cm-1": -282, "most_imaginary_at": "R", "highest_frequency_cm-1": 494, "optical_frequencies_at_gamma_cm-1": [136, 136, 136, 175, 175, 175, 279, 279, 279, 307, 307, 307, 330, 330, 330, 358, 358, 358, 390, 390, 390], "frequencies_at_zone_boundary_cm-1": {"R": [-282, -282, 124, 124, 124, 176, 176, 176, 198, 198, 291, 307, 307, 307, 334, 334, 334, 349, 349, 349, 390, 482, 482, 482], "M": [-237, 115, 126, 126, 177, 187, 196, 196, 197, 231, 244, 244, 304, 305, 318, 344, 344, 348, 348, 358, 358, 460, 460, 465], "X": [-133, 96, 96, 125, 125, 137, 201, 201, 231, 245, 266, 270, 270, 301, 301, 333, 333, 368, 368, 370, 370, 391, 425, 449]}, "dispersion_cm-1": {"(ζ, 0, 0)": {"ζ = 0": [0, 0, 0, 136, 136, 136, 175, 175, 175, 279, 279, 279, 307, 307, 307, 330, 330, 330, 358, 358, 358, 390, 390, 390], "ζ = 1/8*": [36, 36, 57, 138, 138, 145, 177, 177, 184, 268, 279, 279, 301, 308, 308, 332, 332, 348, 359, 359, 364, 388, 388, 395], "ζ = 1/4*": [65, 65, 91, 138, 138, 172, 186, 186, 205, 210, 277, 277, 297, 309, 309, 334, 334, 360, 360, 375, 383, 383, 386, 413], "ζ = 3/8*": [-52, 86, 86, 131, 131, 141, 197, 197, 215, 224, 272, 272, 284, 305, 305, 334, 334, 364, 364, 376, 376, 387, 415, 438], "ζ = 1/2": [-133, 96, 96, 125, 125, 137, 201, 201, 231, 245, 266, 270, 270, 301, 301, 333, 333, 368, 368, 370, 370, 391, 425, 449]}, "(ζ, ζ, 0)": {"ζ = 0": [0, 0, 0, 136, 136, 136, 175, 175, 175, 279, 279, 279, 307, 307, 307, 330, 330, 330, 358, 358, 358, 390, 390, 390], "ζ = 1/8*": [49, 51, 78, 141, 143, 150, 179, 180, 194, 267, 275, 279, 295, 304, 310, 333, 334, 357, 359, 360, 371, 387, 395, 397], "ζ = 1/4*": [76, 90, 114, 154, 160, 188, 188, 189, 200, 229, 255, 268, 268, 309, 316, 337, 342, 357, 358, 359, 378, 408, 421, 441], "ζ = 3/8*": [-161, 110, 123, 126, 177, 177, 192, 194, 203, 229, 248, 249, 288, 311, 315, 341, 347, 348, 352, 358, 364, 438, 449, 470], "ζ = 1/2": [-237, 115, 126, 126, 177, 187, 196, 196, 197, 231, 244, 244, 304, 305, 318, 344, 344, 348, 348, 358, 358, 460, 460, 465]}, "(ζ, ζ, ζ)": {"ζ = 0": [0, 0, 0, 136, 136, 136, 175, 175, 175, 279, 279, 279, 307, 307, 307, 330, 330, 330, 358, 358, 358, 390, 390, 390], "ζ = 1/8*": [60, 60, 91, 144, 144, 160, 176, 195, 195, 269, 269, 282, 296, 296, 308, 333, 333, 357, 365, 365, 367, 397, 397, 401], "ζ = 1/4": [92, 92, 124, 158, 158, 177, 203, 203, 228, 229, 229, 268, 268, 282, 327, 334, 334, 353, 359, 362, 362, 434, 434, 473], "ζ = 3/8*": [-192, -192, 125, 125, 126, 175, 175, 177, 208, 208, 285, 290, 291, 291, 334, 334, 341, 350, 354, 354, 362, 469, 469, 494], "ζ = 1/2": [-282, -282, 124, 124, 124, 176, 176, 176, 198, 198, 291, 307, 307, 307, 334, 334, 334, 349, 349, 349, 390, 482, 482, 482]}}, "density_of_states": {"bin_width_cm-1": 25, "percent_of_modes": [0, 0, 1, 3, 5, 6, 5, 10, 4, 5, 7, 7, 5, 11, 14, 2, 2, 3, 4, 2], "percent_imaginary": 3.1}, "mean_frequency_cm-1": null, "zero_point_energy_meV_per_atom": null, "vibrational_entropy_J_per_K_mol_atoms": null, "isochoric_heat_capacity_J_per_K_mol_atoms": null}, "ground_state": {"method": "r²SCAN", "program": "our DFT code", "energy_above_hull_meV_per_atom": 8, "magnetic_order": "none"}, "notes_on_the_results": {"notes": ["The imaginary modes weren't calculated again with more k-points, although too few can make one where the bands are steep.", "There are imaginary modes at 3 of the 5 wavevectors that were calculated. The lowest calculated mode is 282i cm⁻¹ at R. It has 100% of its kinetic energy on O. O moves furthest. So the crystal, as calculated, would distort at 0 K.", "The sums over the modes don't count as values, since they need every mode to be real. With every imaginary mode, which is 3.1% of all, taken as a real one of the same size, the sums over the zone give a mean frequency of 270 cm⁻¹, a zero-point energy of 50.2 meV per atom, and at 298 K an entropy of 22.8 and a heat capacity of 21.4 J/(K·mol of atoms).", "It's calculated as a metal, without LO–TO splitting, so if the real crystal has a gap, the top of each band of modes may be too low.", "The remaining notes are on the crystal's structure and ground state.", "By the formula's charges, there are holes on its Ag or its anions, which r²SCAN may spread too far. So the real crystal may have moments or a gap, as most other salts with such holes do in our calculations."]}, "run_times": {"this_property": ["Our DFT code, r²SCAN single point (8 atoms, 1,024 k-points): 12 s on 4 vCPUs (AMD EPYC).", "Our DFT code, r²SCAN single point, 13 runs: from 17 s (8 atoms, 1,024 k-points) to 1.7 min (32 atoms, 256 k-points) on 16 vCPUs (AMD EPYC), summing to 12 min.", "phonopy, phonon spectrum and thermal properties from given force constants (8 atoms): 1 s on 4 vCPUs (AMD EPYC).", "phonopy, phonon density of states from given force constants (8 atoms): 2 s on 4 vCPUs (AMD EPYC).", "phonopy, phonon dispersion from given force constants (8 atoms): 1 s on 4 vCPUs (AMD EPYC).", "Together these used 3.1 vCPU-hours."]}}